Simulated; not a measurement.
{"formula": "FeRu6P4", "space_group": "P-6m2", "property": "plasma frequency and Fermi velocity", "method": {"name": "r²SCAN", "program": "The DFT code and BoltzTraP2 26.3.1", "known_error": "In our tests on 28 metals, its plasma frequencies missed the measured ones by 13% in the median and were mostly too high, most of all in the magnets Fe and FeSn, at 1.7 and 2.6 times the measured."}, "notes": ["BoltzTraP2 interpolated the bands from 400 irreducible k-points. The sums over the Fermi surface are at 300 K, without spin–orbit coupling. The plasma frequency is Drude's, unscreened. All electrons are taken to have one mean free path λ, which isn't calculated. Correlations that make electrons heavier are left out.", "These are the figures of the magnetic order that is given, and can change much with that order.", "The remaining notes are on the crystal's structure and ground state.", "r²SCAN puts the magnetic metals Cr, Fe and Co too low in energy beside many of their compounds, so one that has been made can seem unstable, most of all where that element is among its competing phases.", "r²SCAN can give a metal moments that are too large, or that the real one lacks, and can choose the wrong order."], "caution": "The crystal's structure or ground state is in some doubt; see the notes after the results.", "values": {"plasma_frequency_eV": 2.68, "rms_fermi_velocity_1e5_m_per_s": 3.2, "resistivity_times_mean_free_path_1e-16_ohm_m2": 22.9, "lowest_plasma_frequency_eV": 1.84, "highest_plasma_frequency_eV": 3.84, "resistivity_times_mean_free_path_along_best_axis_1e-16_ohm_m2": 11.2, "resistivity_times_mean_free_path_along_worst_axis_1e-16_ohm_m2": 47.4}, "structure": {"cell": {"a": 6.913, "c": 3.561}, "sites": [["Fe", "1a", 0, 0, 0], ["Ru", "3j", 0.5357, 0.4643, 0], ["Ru", "3k", 0.191, 0.809, 0.5], ["P", "1c", "1/3", "2/3", 0], ["P", "3k", 0.8123, 0.1877, 0.5]], "relaxed_in": "r²SCAN", "starting_structure": "a calculated one from the Alexandria database"}, "ground_state": {"method": "r²SCAN", "program": "dft", "energy_above_hull_meV_per_atom": 64, "magnetic_order": "antiferromagnetic", "kind_of_order_is_decided_in_this_method": false}, "notes_on_the_results": {"notes": ["The plasma frequency is 1.84 eV in the ab plane and 3.84 along c, with a root mean square of 2.68. On their own k-mesh, these sums have 0.36 states per eV and atom at the Fermi level.", "The resistivity times λ is 47.4 × 10⁻¹⁶ Ω m² in the ab plane and 11.2 along c, with a harmonic mean of 22.9.", "The remaining notes are on the crystal's structure and ground state.", "The magnetic order is undecided, since the lowest states are too close to rank with confidence."]}, "run_times": {"this_property": ["r²SCAN single point with band energies, 8 runs (22 atoms, 7×7×7 k-mesh, spin-polarised): from 29 s (bands at 70 k-points) to 4.8 min (bands at 320 k-points) on 16 vCPUs, summing to 14 min.", "BoltzTraP2, band interpolation and Boltzmann transport, 4 runs (22 atoms): from 6 s (16 bands, 32 irreducible k-points) to 7 s (18 bands, 400 irreducible k-points) on 4 vCPUs (AMD EPYC), summing to 26 s.", "Together these used 3.8 vCPU-hours."]}}